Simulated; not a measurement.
{"material": "amorphous As₃₄Ge₂₆Se₄₀", "family": "selector and phase-change alloys", "design": {"base": "Se", "second": "Ge", "second_percent": 26, "third": "As", "third_percent": 34, "fourth": null, "fourth_percent": 0}, "nominal_atomic_percent": {"As": 34.0, "Ge": 26.0, "Se": 40.0}, "method": "A learned potential (a NEP) cooled 6 melts of about 100 atoms (starting temperature 1200 K) at 0.7 K/ps, under 0.3 GPa, and another, PET-MAD, annealed them. r²SCAN+rVV10 then relaxed each glass's atoms and volume at 0 K. The melts were cooled under a load, which was chosen to bring six trial glasses near their measured densities. So fast a quench leaves more disorder than a real glass has, and the composition may really crystallise or unmix. VASP then calculated the cells in r²SCAN+rVV10 at one k-point, without spin. A cell counts as relaxed if no force is over 0.15 eV/Å. A learned potential proposes how the ions follow a strain or a field, and directions in which it slides are pinned. That can leave one cell's modulus a fifth too high. The moduli are Voigt's averages, an upper bound. Neighbours are counted within 0.4 Å of the sum of their covalent radii but not across four-membered rings, and their means are over the atoms. The mean bond length averages each kind of bond's median. The formation energy is from the elements' crystals and molecules, whose runs had their own cutoff and k-meshes, with no correction. The electrons' responses are plain r²SCAN's. The spectrum is of independent electrons on a finer mesh, with the empty bands raised by HSE06's shift. Tauc's line is fitted where α is 100,000 to 400,000 per cm. The index is at 1550 nm, from that spectrum alone. The index leaves out the defects' absorption, below the Tauc gap or under 0.25 eV in r²SCAN. A nearly gapless cell's index can be a fifth from the others'.", "check_against_measurements": {"summary": "Against measurements on chalcogenide films and glasses, this method's mean error, and its root-mean-square error in a change, were: density 3% low and 4% (32 cases, and 1 with no value); Young's modulus 14% low and 20% (32 cases); index 7% high and 11% (18 cases); dielectric constant κ 4% high and 24% (8 cases, and 2 with no value); Tauc gap 22% low and 29% (27 cases). Over amorphous materials of all sorts, they were 1% high and 2% for 50 bond lengths, and 1% high and 13% for 53 coordination numbers. Between like materials the Tauc gap did no better than predicting no change. There were too few cases to judge dielectric constant κ. No formation energy or thermal conductivity was compared.", "properties": {"density": {"bar": "met", "least_change_taken_as_resolved": "10%"}, "Young's modulus": {"bar": "missed, with an error in a change of 20%, against a bar of 13% and 44% for predicting no change", "least_change_taken_as_resolved": "22%"}, "refractive index": {"bar": "missed, with an error in a change of 11%, against a bar of 3.5% and 22% for predicting no change", "least_change_taken_as_resolved": "13%"}, "mean bond length": {"bar": "missed, with an error in a change of 2.7% among films, against a bar of 2% and 22% for predicting no change", "least_change_taken_as_resolved": "4%"}, "mean coordination number": {"bar": "missed, with an error in a change of 13% (15% among films), against a bar of 10% and 69% for predicting no change", "least_change_taken_as_resolved": "17%"}}, "failed": {"Tauc gap, between like materials": "an error in a change of 29%, against a bar of 9% and 24% for predicting no change"}}, "remarks": ["Tauc's line is fitted to the cells' mean r²SCAN spectrum of independent electrons, raised by that much, where α is 100,000 to 400,000 cm⁻¹."], "density_g_per_cm3": {"mean": 4.581, "standard_error": 0.024, "cells": 6}, "youngs_modulus_gpa": {"mean": 24.66, "standard_error": 0.545, "cells": 6}, "refractive_index": {"mean": 3.122, "standard_error": 0.021, "cells": 4}, "static_dielectric_constant": {"mean": 11.903, "standard_error": 0.161, "cells": 3}, "tauc_gap_ev": {"mean": 1.229, "standard_error": 0.05, "cells": 4}, "mean_coordination": {"mean": 2.85, "standard_error": 0.009, "cells": 6}, "mean_bond_length_angstrom": {"mean": 2.437, "standard_error": 0.001, "cells": 6}, "formation_energy_ev_per_atom": {"mean": -0.063, "standard_error": 0.003, "cells": 6}, "reuss_lower_bound_on_youngs_modulus_gpa": 22.27, "neighbours": {"As": {"As": {"number": 1.627, "median_distance_angstrom": 2.495}, "Ge": {"number": 0.828, "median_distance_angstrom": 2.484}, "Se": {"number": 0.569, "median_distance_angstrom": 2.418}}, "Ge": {"As": {"number": 1.083, "median_distance_angstrom": 2.484}, "Ge": {"number": 0.256, "median_distance_angstrom": 2.495}, "Se": {"number": 2.462, "median_distance_angstrom": 2.395}}, "Se": {"As": {"number": 0.483, "median_distance_angstrom": 2.418}, "Ge": {"number": 1.6, "median_distance_angstrom": 2.395}}}, "spectrum": {"note": "Near and below the gap it includes the defect states that so fast a quench leaves.", "photon_energy_ev": [0.2, 0.7, 1.2, 1.7, 2.2, 2.7, 3.2, 3.7, 4.2], "epsilon_2": [0.0, 0.0, 0.276, 1.961, 5.045, 7.442, 9.217, 10.101, 10.878]}, "notes_on_the_results": {"remarks": ["Cell 3 gave no response to a field. The electrons didn't reach self-consistency.", "HSE06's highest filled and lowest empty levels at Γ, which may be a defect's, lie 1.22, 1.38, 1.08, 1.30 eV apart in the cells. It puts the six levels on each side of the gap 0.44 eV further apart, on average, than r²SCAN does.", "The cells' own indices are 3.097, 3.117, 3.183, 3.090, and those cells' mean density is 4.604 g/cm³."]}, "run_times": ["melt and quench on a learned NEP in LAMMPS, and an anneal on PET-MAD-S 1.6, 6 runs (100 atoms): 877 to 1,226 s each on 4 vCPUs (AMD EPYC, Intel Xeon).", "r²SCAN+rVV10 relaxation in VASP, 6 runs (100 atoms): 524 to 2,049 s each on 16 vCPUs (AMD EPYC, Intel Xeon).", "r²SCAN response to a field in VASP, 3 runs (100 atoms): 1,095 to 2,165 s each on 16 vCPUs (AMD EPYC, Intel Xeon).", "r²SCAN+rVV10 force constants in VASP, 3 runs (100 atoms): 370 to 530 s each on 16 vCPUs (AMD EPYC, Intel Xeon).", "r²SCAN+rVV10 elastic constants in VASP, 6 runs (100 atoms): 764 to 1,286 s each on 16 vCPUs (AMD EPYC).", "HSE06 levels in VASP, 4 runs (100 atoms): 162 to 527 s each on 16 vCPUs (AMD EPYC).", "r²SCAN optical spectrum in VASP, 4 runs (100 atoms): 494 to 1,109 s each on 16 vCPUs (AMD EPYC, Intel Xeon).", "r²SCAN response to a field in VASP, with no result: 10,041 s on 16 vCPUs (AMD EPYC)."]}